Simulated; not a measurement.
{"formula": "Sr2UTiS6", "space_group": "C2/m", "property": "relaxed structure and formation energy", "method": {"name": "r²SCAN", "program": "dft", "known_error": "On compounds of Pa to Cm in our tests, with or without rVV10, it missed over 50 measured formation enthalpies by 0.07 to 0.08 eV per atom and 147 volumes by 2.2% on average. Its competing phases and elements may have used any of our builds. Put on one zero, their energies agreed within 0.13 meV per atom in nine of ten, but about one magnetic run in fifty ended in another state."}, "notes": ["A learned potential took the relaxation's first steps, and DFT finished it. No distortion of lower symmetry was looked for, except any that an order of spins or orbitals brings, so the crystal may be unstable against one.", "The values with spin–orbit coupling rest on a further run, with no atom moved and the spins started along c. All the others leave it out. With Pa to Cm we haven't tested the coupling's effect on the formation energy against measurement, and it can differ much between functionals and between programs.", "The hull is built from a list of measured and predicted phases of these elements, in the same method. Most of those were relaxed by a learned potential and then loosely by DFT, which in a few left the potential's cell as it was.", "In our tests the cohesive energies of 22 transition metals missed by 0.4 eV per atom on average, and a compound carries its elements' errors in proportion.", "In our tests the cohesive energies of Th to Cm missed by up to 1 eV per atom.", "A label such as S1 counts that element's sites, in the structure's order.", "Through its 9 S, Sr shares faces with 1 Sr, 1 U and 2 Ti, edges with 4 Sr, 3 U and 1 Ti, and corners with 6 Sr and 1 Ti. Through its 6 S, U shares faces with 2 Sr, edges with 6 Sr, and corners with 6 Ti. Through its 6 S, Ti shares faces with 4 Sr, edges with 2 Sr, and corners with 2 Sr and 6 U.", "Our list of phases has no other structure of this formula, so none was compared.", "A partly filled 5f shell has several states in r²SCAN, and a calculation can end in one that is up to 0.1 eV per atom above the lowest, with another gap and another ranking of the magnetic orders.", "The moments on uranium are the spins alone, without the orbital moment, which opposes the spin and is usually as large or larger. The real moments on uranium, and their order, may be quite different, or they may vanish.", "Uranium has no stable isotope, so this crystal is radioactive.", "Without a U, r²SCAN can turn an insulating sulfide or selenide with moments into a metal, as r²SCAN did GaV₄S₈ in our tests, though most such metals had no gap in HSE06 either.", "r²SCAN can give a metal moments that are too large, or that the real one lacks, and can choose the wrong order."], "caution": "Some of these results are doubtful; see the notes after them.", "structure": {"cell": {"a": 11.942, "b": 6.982, "c": 7.041, "beta": 125.02}, "sites": [["Sr", "4i", 0.2464, 0, 0.7277], ["U", "2a", 0, 0, 0], ["Ti", "2d", 0, 0.5, 0.5], ["S", "4i", 0.2591, 0, 0.1622], ["S", "8j", 0.0535, 0.2567, 0.3126]], "relaxed_in": "r²SCAN", "before_relaxation": {"source": "a calculated one from the Alexandria database", "space_group": "C2/m", "cell": {"a": 11.97, "b": 6.978, "c": 7.046, "beta": 125.04}, "sites": [["Sr", "4i", 0.2463, 0, 0.7272], ["U", "2a", 0, 0, 0], ["Ti", "2d", 0, 0.5, 0.5], ["S", "4i", 0.2588, 0, 0.1649], ["S", "8j", 0.0515, 0.2569, 0.3099]]}}, "values": {"formation_energy_eV_per_atom": -1.93, "energy_above_hull_meV_per_atom": 69, "cohesive_energy_eV_per_atom": 5.08, "band_gap_eV": 0.0, "states_at_fermi_level_per_eV_per_atom": 0.21, "unenhanced_sommerfeld_coefficient_mJ_per_K2_per_mol_of_atoms": 0.5, "density_g_per_cm3": 4.51, "volume_Å3_per_atom": 24.04, "magnetic_order": "ferromagnetic", "kind_of_order_is_decided_in_this_method": true, "net_moment_μB_per_formula_unit": 2.0, "formation_energy_with_spin_orbit_eV_per_atom": -1.938, "band_gap_with_spin_orbit_eV": 0.0, "states_at_fermi_level_with_spin_orbit_per_eV_per_atom": 0.25, "dimensions_of_bonding": 3, "is_polar": false, "nearest_neighbours_Å": {"Ti–S": 2.45, "U–S": 2.61, "Sr–S": 2.98}, "neighbours": {"Sr": "9 S (5 at 2.98 to 3.07 and 4 at 3.58 to 3.87 Å) [3 more S at 4.00 to 4.07 Å]", "U": "6 S (2 at 2.61 and 4 at 2.62 Å) [US₆ octahedron, angles 86 to 94°]", "Ti": "6 S (4 at 2.45 and 2 at 2.47 Å) [TiS₆ octahedron]", "S1": "1 Ti at 2.47 Å, 1 U at 2.61 Å and 3 Sr (1 at 2.98 and 2 at 3.58 Å)", "S2": "1 Ti at 2.45 Å, 1 U at 2.62 Å and 3 Sr (1 at 3.05, 1 at 3.07 and 1 at 3.87 Å)"}, "lowest_mixture_of_other_formulas": [{"formula": "Sr2US4", "space_group": "Pbam", "share_of_atoms": 0.7, "formation_energy_eV_per_atom": -2.214, "structure_is_from": "Alexandria"}, {"formula": "TiS2", "space_group": "P-3m1", "share_of_atoms": 0.3, "formation_energy_eV_per_atom": -1.498, "structure_is_from": "the Materials Project"}], "energy_above_that_mixture_meV_per_atom": 69}, "notes_on_the_results": {"notes": ["The states at the Fermi level are averaged over about 0.1 eV. Its bands overlap so little that this average may be what gives it most of them, so they and the Sommerfeld coefficient are only rough.", "The formation energy is relative to fcc Sr (ferromagnetic in r²SCAN, unlike the real metal; the moments lower that metal by about 8 meV per Sr atom), α-U, ω-Ti (lower in r²SCAN than its usual form) and orthorhombic S₈.", "It has no gap, as the valence and conduction bands overlap, by at least 0.16 eV. r²SCAN puts the filled 5f levels of uranium too high and the empty ones too low, which can close a gap, and then makes its magnetic order unreliable.", "With spin–orbit coupling it has no gap, as the valence and conduction bands, of both spins together, overlap by at least 0.14 eV. Without it there is none, as they overlap by at least 0.16 eV. The two overlaps come from different k-points, so a change in them needn't all be the coupling's."]}, "run_times": {"relaxation_and_ground_state": ["The learned potential PET-OMat, first guess at the structure, which DFT may not use (10 atoms): 17 s on 4 vCPUs (Intel Xeon).", "r²SCAN single point, 2 runs (10 atoms): 19 s (192 k-points, light settings) and 29 s (48 k-points, spin-polarised) on 4 vCPUs (Intel Xeon).", "r²SCAN single point, 15 runs (spin-polarised): from 8 s (20 atoms, 96 k-points, light settings) to 96 s (40 atoms, 48 k-points, light settings) on 16 vCPUs, summing to 7.5 min.", "r²SCAN relaxation (10 atoms, 180 k-points, spin-polarised, 6 steps): 3.2 min on 16 vCPUs (Intel Xeon).", "r²SCAN single point with band energies, 4 runs (10 atoms, 384 k-points, spin-polarised): from 14 s (bands at 30 k-points) to 45 s (bands at 31 k-points) on 16 vCPUs, summing to 99 s.", "r²SCAN single point with density of states (10 atoms, 75 k-points, 600-point k-mesh for the density of states, spin-polarised): 38 s on 16 vCPUs (Intel Xeon).", "r²SCAN+SOC single point with density of states (10 atoms, 75 k-points, 600-point k-mesh for the density of states): 90 s on 16 vCPUs (Intel Xeon).", "r²SCAN+SOC single point with band energies (10 atoms, 75 k-points, bands at 19 k-points): 39 s on 16 vCPUs (Intel Xeon).", "Together these used 4.1 vCPU-hours."]}}